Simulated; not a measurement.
{"series": "Core levels after adsorption of aldehydes and ketones on amorphous Si₃N₄ with 4.3 NH₂ and 4.3 NH per nm²", "what_changes": "the groups on the carbonyl", "about": "These values are gathered from the members' own records, and the series may have further members that aren't given here. A pair of members is compared in the methods that have both. The methods disagree on it if two put it in opposite orders, each by more than any stated margin, and it's otherwise too close to tell if one is within that margin. Signs are counted likewise. A percentage is null where the mean size is within the margin. Agreement between methods doesn't show that they're right.", "quantities": [{"quantity": "O 1s binding energy from the clean face's vacuum level, in eV", "methods_and_checks": ["Plane-wave PAW DFT in VASP 6.6.1, as the difference of total energies with and without a core hole, corrected on a surface for the hole's periodic images. Each functional takes the same structure, which r²SCAN+rVV10 in our DFT code relaxed, mostly from a learned potential's proposal. Each element's binding energies are tied to one measured line, so the functionals' agreement on their size shows little, and it's their changes between members that test them. The runs have a frozen core, and on our test molecules r²SCAN's 2p shifts of Al, Si, P and S were on average 6 to 7% larger than all-electron PySCF's, by up to 0.6 eV, and some metals' were off by as large a share or more. A small shift whose initial- and final-state parts nearly cancel can be off by a larger one. A member with unlike atoms of an element gives the sort that its note names. Unless the quantity names an element, that atom can be of another element from one member to the next, as the one that binds comes first. Outside metals each face has its own zero, its vacuum level, so a change of binding energy between faces includes that of their potentials, and spectra wouldn't show it as it stands. Members can differ in their site and coverage, and their own records have the known errors."], "members": [{"member": "MeCHO", "note": "1s of O in MeCHO, bonded to C, and to Si of the surface; its sort is unchecked against measurements", "r²SCAN": 535.04, "HSE06": 535.02, "PBEsol": 535.14}, {"member": "butanal", "note": "1s of O in butanal, bonded to C, and to Si of the surface; its sort is unchecked against measurements", "r²SCAN": 535.11, "HSE06": 535.09, "PBEsol": 535.21}], "agreement": {"margin": 0.1, "all methods": {"on_each_member's_sign": {"agree": 2, "disagree": 0}, "on_each_pair's_order": {"agree": 0, "disagree": 0, "too_close_to_tell": 1}}, "HSE06 against r²SCAN": {"on_each_member's_sign": {"agree": 2, "disagree": 0}, "on_each_pair's_order": {"agree": 0, "disagree": 0, "too_close_to_tell": 1}, "mean_difference": -0.02, "mean_absolute_difference_as_percent_of_the_mean_size": 0.0, "mean_absolute_difference_in_changes_between_members_as_percent_of_their_mean_size": null}, "PBEsol against r²SCAN": {"on_each_member's_sign": {"agree": 2, "disagree": 0}, "on_each_pair's_order": {"agree": 0, "disagree": 0, "too_close_to_tell": 1}, "mean_difference": 0.1, "mean_absolute_difference_as_percent_of_the_mean_size": 0.0, "mean_absolute_difference_in_changes_between_members_as_percent_of_their_mean_size": null}}}, {"quantity": "shift of the named atom's line from the free molecule's, in eV", "methods_and_checks": ["Plane-wave PAW DFT in VASP 6.6.1, as the difference of total energies with and without a core hole, corrected on a surface for the hole's periodic images. Each functional takes the same structure, which r²SCAN+rVV10 in our DFT code relaxed, mostly from a learned potential's proposal. Each element's binding energies are tied to one measured line, so the functionals' agreement on their size shows little, and it's their changes between members that test them. The runs have a frozen core, and on our test molecules r²SCAN's 2p shifts of Al, Si, P and S were on average 6 to 7% larger than all-electron PySCF's, by up to 0.6 eV, and some metals' were off by as large a share or more. A small shift whose initial- and final-state parts nearly cancel can be off by a larger one. A member with unlike atoms of an element gives the sort that its note names. Unless the quantity names an element, that atom can be of another element from one member to the next, as the one that binds comes first. Outside metals each face has its own zero, its vacuum level, so a change of binding energy between faces includes that of their potentials, and spectra wouldn't show it as it stands. Members can differ in their site and coverage, and their own records have the known errors."], "members": [{"member": "MeCHO", "note": "1s of O in MeCHO, bonded to C, and to Si of the surface; counted from free MeCHO's O bonded to C; its sort is unchecked against measurements", "r²SCAN": -3.41, "HSE06": -3.44, "PBEsol": -3.42}, {"member": "butanal", "note": "1s of O in butanal, bonded to C, and to Si of the surface; counted from free butanal's O bonded to C; its sort is unchecked against measurements", "r²SCAN": -3.09, "HSE06": -3.11, "PBEsol": -3.08}], "agreement": {"margin": 0.1, "all methods": {"on_each_member's_sign": {"agree": 2, "disagree": 0}, "on_each_pair's_order": {"agree": 1, "disagree": 0}}, "HSE06 against r²SCAN": {"on_each_member's_sign": {"agree": 2, "disagree": 0}, "on_each_pair's_order": {"agree": 1, "disagree": 0}, "mean_difference": -0.025, "mean_absolute_difference_as_percent_of_the_mean_size": 0.8, "mean_absolute_difference_in_changes_between_members_as_percent_of_their_mean_size": 3.1}, "PBEsol against r²SCAN": {"on_each_member's_sign": {"agree": 2, "disagree": 0}, "on_each_pair's_order": {"agree": 1, "disagree": 0}, "mean_difference": 0.0, "mean_absolute_difference_as_percent_of_the_mean_size": 0.3, "mean_absolute_difference_in_changes_between_members_as_percent_of_their_mean_size": 6.2}}}, {"quantity": "C 1s binding energy from the clean face's vacuum level, in eV", "methods_and_checks": ["Plane-wave PAW DFT in VASP 6.6.1, as the difference of total energies with and without a core hole, corrected on a surface for the hole's periodic images. Each functional takes the same structure, which r²SCAN+rVV10 in our DFT code relaxed, mostly from a learned potential's proposal. Each element's binding energies are tied to one measured line, so the functionals' agreement on their size shows little, and it's their changes between members that test them. The runs have a frozen core, and on our test molecules r²SCAN's 2p shifts of Al, Si, P and S were on average 6 to 7% larger than all-electron PySCF's, by up to 0.6 eV, and some metals' were off by as large a share or more. A small shift whose initial- and final-state parts nearly cancel can be off by a larger one. A member with unlike atoms of an element gives the sort that its note names. Unless the quantity names an element, that atom can be of another element from one member to the next, as the one that binds comes first. Outside metals each face has its own zero, its vacuum level, so a change of binding energy between faces includes that of their potentials, and spectra wouldn't show it as it stands. Members can differ in their site and coverage, and their own records have the known errors."], "members": [{"member": "MeCHO", "note": "1s of C in MeCHO, bonded to H, O and C, and to N of the surface; its sort is unchecked against measurements", "r²SCAN": 291.09, "HSE06": 291.18, "PBEsol": 291.06}, {"member": "butanal", "note": "1s of C in butanal, bonded to H, O and C, and to N of the surface; its sort is unchecked against measurements", "r²SCAN": 291.15, "HSE06": 291.25, "PBEsol": 291.13}], "agreement": {"margin": 0.1, "all methods": {"on_each_member's_sign": {"agree": 2, "disagree": 0}, "on_each_pair's_order": {"agree": 0, "disagree": 0, "too_close_to_tell": 1}}, "HSE06 against r²SCAN": {"on_each_member's_sign": {"agree": 2, "disagree": 0}, "on_each_pair's_order": {"agree": 0, "disagree": 0, "too_close_to_tell": 1}, "mean_difference": 0.095, "mean_absolute_difference_as_percent_of_the_mean_size": 0.0, "mean_absolute_difference_in_changes_between_members_as_percent_of_their_mean_size": null}, "PBEsol against r²SCAN": {"on_each_member's_sign": {"agree": 2, "disagree": 0}, "on_each_pair's_order": {"agree": 0, "disagree": 0, "too_close_to_tell": 1}, "mean_difference": -0.025, "mean_absolute_difference_as_percent_of_the_mean_size": 0.0, "mean_absolute_difference_in_changes_between_members_as_percent_of_their_mean_size": null}}}, {"quantity": "shift from the substrate's own line, of a surface atom that the species has changed, in eV", "methods_and_checks": ["Plane-wave PAW DFT in VASP 6.6.1, as the difference of total energies with and without a core hole, corrected on a surface for the hole's periodic images. Each functional takes the same structure, which r²SCAN+rVV10 in our DFT code relaxed, mostly from a learned potential's proposal. Each element's binding energies are tied to one measured line, so the functionals' agreement on their size shows little, and it's their changes between members that test them. The runs have a frozen core, and on our test molecules r²SCAN's 2p shifts of Al, Si, P and S were on average 6 to 7% larger than all-electron PySCF's, by up to 0.6 eV, and some metals' were off by as large a share or more. A small shift whose initial- and final-state parts nearly cancel can be off by a larger one. A member with unlike atoms of an element gives the sort that its note names. Unless the quantity names an element, that atom can be of another element from one member to the next, as the one that binds comes first. Outside metals each face has its own zero, its vacuum level, so a change of binding energy between faces includes that of their potentials, and spectra wouldn't show it as it stands. Members can differ in their site and coverage, and their own records have the known errors."], "members": [{"member": "MeCHO", "note": "2p3/2 of surface Si bonded to 4 N, and to O of the species; its sort is unchecked against measurements", "r²SCAN": 0.17, "HSE06": 0.17, "PBEsol": 0.14}, {"member": "butanal", "note": "2p3/2 of surface Si bonded to 4 N, and to O of the species; its sort is unchecked against measurements", "r²SCAN": 0.22, "HSE06": 0.23, "PBEsol": 0.19}], "agreement": {"margin": 0.1, "all methods": {"on_each_member's_sign": {"agree": 2, "disagree": 0}, "on_each_pair's_order": {"agree": 0, "disagree": 0, "too_close_to_tell": 1}}, "HSE06 against r²SCAN": {"on_each_member's_sign": {"agree": 2, "disagree": 0}, "on_each_pair's_order": {"agree": 0, "disagree": 0, "too_close_to_tell": 1}, "mean_difference": 0.005, "mean_absolute_difference_as_percent_of_the_mean_size": 2.6, "mean_absolute_difference_in_changes_between_members_as_percent_of_their_mean_size": null}, "PBEsol against r²SCAN": {"on_each_member's_sign": {"agree": 2, "disagree": 0}, "on_each_pair's_order": {"agree": 0, "disagree": 0, "too_close_to_tell": 1}, "mean_difference": -0.03, "mean_absolute_difference_as_percent_of_the_mean_size": 15.4, "mean_absolute_difference_in_changes_between_members_as_percent_of_their_mean_size": null}}}]}